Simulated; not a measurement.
{"formula": "MgZnTi2O6", "space_group": "R3", "property": "Pockels effect", "method": {"name": "r²SCAN perturbation theory for χ⁽²⁾, the Raman tensors, the Born charges and the vibrations at Γ, in a clamped cell at 0 K and at low optical frequency", "program": "The DFT code, with our own scripts for combining those by Veithen, Gonze and Ghosez's formula", "known_error": "In our tests on ten bulk crystals with gaps over 1.5 eV in r²SCAN, a main entry was typically 16% from the measured one and 0.6 to 1.3 times it, but three or four times off against films of AlN and GaN, and other entries were rougher."}, "notes": ["r is in Voigt's notation, with x along a and z along c. Symmetry gives the entries that aren't listed, and all change sign in the inverted crystal.", "Each largest value is over all polarisations of the light and directions of the field. The field's sense, which isn't given, is the one that makes r positive, and its parts' signs follow that.", "A field E changes the refractive index n by −n³rE/2.", "r²SCAN can make the gap of an oxide of Zn far too narrow and the electrons' response too large, as in our tests it made ZnO's d₃₃ three times what Zu et al. (arXiv:2304.14532) measured.", "The remaining notes are on the crystal's structure and ground state.", "In a wide-gap oxide of Ti, V, Nb, Ta, Mo or W, the gap in r²SCAN is typically 0 to 15% below the measured edge of absorption, by our tests."], "values": {"largest_r_pm_per_V": 1.56, "largest_n3r_pm_per_V": 18.1, "largest_n3r_over_the_permittivity_along_the_field_pm_per_V": 0.77, "of_the_largest_r": {"light_polarised": "at θ = 72° from z and φ = 30° from x", "field": "at θ = 87° from z and φ = 127° from x", "electrons_part_pm_per_V": 0.35, "ions_part_pm_per_V": 1.21, "clamped_permittivity_along_the_field": 23.7, "vibrations_that_give_most": [{"frequency_cm-1": 286, "part_pm_per_V": 0.63, "kinetic_energy": "77% on O and 13% on Ti"}, {"frequency_cm-1": 315, "part_pm_per_V": -0.55, "kinetic_energy": "41% on Mg, 30% on O and 28% on Ti"}, {"frequency_cm-1": 187, "part_pm_per_V": 0.41, "kinetic_energy": "66% on Zn, 19% on O and 14% on Ti"}]}, "of_the_largest_n3r_over_the_permittivity": {"light_polarised": "at θ = 78° from z and φ = 30° from x", "field": "at θ = 75° from z and φ = 127° from x", "refractive_index": 2.27, "r_pm_per_V": 1.52, "electrons_part_pm_per_V": 0.32, "ions_part_pm_per_V": 1.2, "clamped_permittivity_along_the_field": 23.2, "vibrations_that_give_most": [{"frequency_cm-1": 286, "part_pm_per_V": 0.67, "kinetic_energy": "77% on O and 13% on Ti"}, {"frequency_cm-1": 315, "part_pm_per_V": -0.36, "kinetic_energy": "41% on Mg, 30% on O and 28% on Ti"}]}, "r_pm_per_V": {"r33": -1.38, "r11": -1.36, "r41": -0.53, "r13": 0.24, "r22": 0.19, "r51": -0.07}, "electrons_parts_pm_per_V": {"r33": -0.42, "r11": -0.35, "r41": 0.0, "r13": -0.12, "r22": 0.22, "r51": -0.15}, "ions_parts_pm_per_V": {"r33": -0.96, "r11": -1.01, "r41": -0.53, "r13": 0.36, "r22": -0.04, "r51": 0.08}, "refractive_indices_for_light_polarised": {"across c": 2.283, "along c": 2.037}}, "structure": {"cell": {"a": 5.06, "c": 13.89}, "sites": [["Mg", "3a", 0, 0, 0], ["Zn", "3a", 0, 0, 0.2847], ["Ti", "3a", 0, 0, 0.4995], ["Ti", "3a", 0, 0, 0.7895], ["O", "9b", 0.0167, 0.6482, 0.0669], ["O", "9b", 0.0399, 0.3506, 0.5592]], "relaxed_in": "r²SCAN", "starting_structure": "a calculated one from the Materials Project"}, "ground_state": {"method": "r²SCAN", "program": "dft", "energy_above_hull_meV_per_atom": 4, "magnetic_order": "none"}, "notes_on_the_results": {"notes": ["The electrons' response keeps r²SCAN's own gap, which is about 3.9 eV on its k-mesh, though a mesh can miss the band edges. The cell is clamped, as above its acoustic resonances, so the part that a piezoelectric strain adds is left out.", "The product n³r is largest for about the same light and field as r."]}, "run_times": {"this_property": ["r²SCAN DFPT Raman tensors and χ⁽²⁾ with their ground state (10 atoms, 3×3×3 k-mesh, 4×4×4 k-mesh for the density and further k-points of its own for the field's response): 28 s on 16 vCPUs (Intel Xeon).", "r²SCAN DFPT Γ-point phonons, permittivity and Born charges with their ground state (10 atoms, 98 k-points, further k-points of its own for the field's response): 72 s on 4 vCPUs (Intel Xeon Platinum 8124M).", "Together these used 12 vCPU-minutes."]}}